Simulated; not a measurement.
{"formula": "LiNbO3", "space_group": "R3c", "property": "relaxed structure and ground state", "method": {"name": "r²SCAN", "program": "dft", "in_general": "The crystal is relaxed with density functional theory in a plane-wave PAW code, using r²SCAN, a meta-GGA functional, with spin. DFT starts from a learned potential's guess (PET-MAD or PET-OMat) where that lies near the starting structure, and from the starting structure too where the guess goes far. A few collinear magnetic orders are tried wherever a moment survives, and the relaxation keeps the starting symmetry unless such an order lowers it. All this is at 0 K, for perfectly ordered crystals, without zero-point energy, spin–orbit coupling, a Hubbard U or long-range dispersion forces."}, "structure": {"cell": {"a": 5.138, "c": 13.885}, "sites": [["Li", "6a", 0, 0, 0], ["Nb", "6a", 0, 0, 0.218], ["O", "18b", 0.0448, 0.3436, 0.281]], "relaxed_in": "r²SCAN", "starting_structure": "a measured one from the Crystallography Open Database", "before_relaxation": {"space_group": "R3c", "cell": {"a": 5.151, "c": 13.865}, "sites": [["Li", "6a", 0, 0, 0], ["Nb", "6a", 0, 0, 0.2171], ["O", "18b", 0.0478, 0.3428, 0.2812]]}}, "values": {"volume_Å3_per_atom": 10.58, "density_g_per_cm3": 4.64, "formation_energy_eV_per_atom": -2.797, "cohesive_energy_eV_per_atom": 6.1, "band_gap_eV": 4.0, "least_direct_gap_eV": 4.07, "magnetic_order": "none"}, "measured": ["Measured at 300 K: a = 5.151 Å and c = 13.865 Å (Boysen and Altorfer, Acta Crystallographica B, 1994; COD 2101175). The relaxed volume is 0.4% smaller. In the measured cell, the relaxed fractional coordinates put every atom within 0.02 Å of its measured place."], "notes_on_the_results": {"notes": ["Relaxed LiNbO₃: space group R3c, 10 atoms in the primitive cell, 10.58 Å³ per atom, 4.64 g/cm³", "Neighbours: Li has 6 O (3 at 2.05 and 3 at 2.24 Å) [LiO₆ octahedron, angles 75 to 108°]. Nb has 6 O (3 at 1.88 and 3 at 2.14 Å) [NbO₆ octahedron, uneven bonds, angles 80 to 100°]. O has 2 Nb at 1.88 and 2.14 Å and 2 Li at 2.05 and 2.24 Å. The shortest Li–Nb distance is 3.03 Å, Li–Li 3.76 Å and Nb–Nb 3.76 Å.", "Formation energy: −2.797 eV per atom, from bcc Li (space group Im-3m), bcc Nb (space group Im-3m) and O₂ molecules.", "Magnetism: no moments survive from a start with parallel spins.", "Band gap (r²SCAN): 4.00 eV, indirect, from a point near k = (0, 0, 0.43) to a point near k = (0.23, 0.38, 1). The least direct gap is 4.07 eV, at Γ. Here k is in the reciprocal axes of the conventional cell."]}, "run_times": {"this_calculation": ["r²SCAN single point, 2 runs (10 atoms): 4 s (432 k-points) and 10 s (108 k-points, spin-polarised) on 4 vCPUs (AMD EPYC).", "r²SCAN relaxation (10 atoms, 108 k-points, 8 steps): 14 s on 4 vCPUs (AMD EPYC).", "r²SCAN single point with band energies, 2 runs (10 atoms, 108 k-points): 4 s (bands at 29 k-points) and 6 s (bands at 66 k-points) on 4 vCPUs (AMD EPYC).", "Together these used 2.5 vCPU-minutes."]}}